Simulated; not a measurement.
{"series": "Selective deposition: each inhibitor on dried amorphous SiO₂, with strained, exposed Si and 1.4 free OH per nm²", "what_changes": "the inhibitor", "about": "These values are gathered from the members' own records, and the series may have further members that aren't given here. A pair of members is compared in the methods that have both. The methods disagree on it if two put it in opposite orders, each by more than any stated margin, and it's otherwise too close to tell if one is within that margin. Signs are counted likewise. A percentage is null where the mean size is within the margin. Agreement between methods doesn't show that they're right.", "quantities": [{"quantity": "the whole molecule's adsorption energy, in eV", "methods_and_checks": ["Plane-wave PAW DFT on slabs in the DFT code. Learned potentials proposed the structures, r²SCAN+rVV10 converged them, and any other method is a single point on those. Energies have no zero-point terms. The fastest of the searched reactions is taken for each member, by transition-state theory at 250 °C and 10 Pa, so its sort can change along the series. No rate can exceed the gas's collisions with a site. A star marks what is bound to the surface, and an amorphous face is one small patch, whose sites may not be typical. A product can fall back until its by-product leaves, or until a further step uses it up, which is assumed to take a second. An H atom that splits off an arriving molecule on a metal is assumed not to return. This method's transition states missed our check against measurements: r²SCAN+rVV10 put 18 of 19, mostly of small molecules on silicon and metals, lower against the gas than experiments do, and was off by 0.38 eV on average (76% of their mean size, or 3.7 decades in a rate at 250 °C), and rev-vdW-DF2 by 0.30 eV (59%). A second check judged r²SCAN+rVV10's mean errors by pass marks that we fixed beforehand. Its measurements are mostly of small molecules, and its desorptions mostly of weakly bound ones, near 200 K. The 55 free-energy barriers to desorption from metals were 22% off, mostly too high, which passes, but is no better than guessing one value for all (rev-vdW-DF2 was 30% off, mostly too low, and misses). Without Au and Ag r²SCAN+rVV10's error is 32%, which would miss. The 31 on bare oxides and graphite were 18% off, which passes (rev-vdW-DF2 was 29% off, and misses). The 20 prefactors of desorption were 1.5 decades off, mostly too high, which only just passes, but is no better than guessing one value for all. The 16 free-energy barriers to a first reaction on metals were 26% off, mostly too low, which misses (rev-vdW-DF2 was 26% off, mostly too low, and misses). The 14 free-energy barriers to a layer's decomposition on metals were 51% off, mostly too high, which misses, and is no better than guessing one value for all (rev-vdW-DF2 was 50% off, and misses). The worst was four times too high, in a perfect layer that left its fragments no free site, and 3 more layers gave no value. The 10 chances that a precursor reacts at a collision were 4.2 decades off, too high in 8, which misses, and is no better than guessing one value for all (rev-vdW-DF2 was 4.0 decades off, too high in 8, and misses). About half of those references are our estimates from the dose that saturates a face, whereas the calculation is for its best site. The 12 chances that H₂ or CH₄ reacts at a collision with a metal were 1.6 decades off, too high in 12, which passes (rev-vdW-DF2 was 1.0 decades off, too high in 10, and passes). The 43 full layers' densities were 27% off, which misses. On metals the outcome was right for 42 of 43 molecules that react on heating, and 18 of 27 that leave whole, which misses. Another 5 of its slowest cases hadn't ended. No rate was checked for a precursor of Mo, Ru or Hf, on a native oxide, or for any precursor on a layer. These are calculated steps on ideal slabs, and no forecast of whether or where a film grows, even where the methods agree. A rule that we built on such steps called 22 of 50 published cases of selective deposition rightly (44%), where always saying “no selectivity” gets 25."], "members": [{"member": "BuSH [butanethiol]", "rev-vdW-DF2": -1.13, "optB88-vdW": -1.35, "HSE06-D3(BJ)": -1.27, "ωB97M-V": -1.17}, {"member": "SiMe₃(NMe₂) [(dimethylamino)trimethylsilane]", "rev-vdW-DF2": -1.71, "optB88-vdW": -1.95, "ωB97M-V": -1.93}, {"member": "aniline", "rev-vdW-DF2": -1.64, "optB88-vdW": -1.87, "HSE06-D3(BJ)": -1.85}]}, {"quantity": "the energy of the fastest reaction's top, from the reactants, in eV", "methods_and_checks": ["Plane-wave PAW DFT on slabs in the DFT code. Learned potentials proposed the structures, r²SCAN+rVV10 converged them, and any other method is a single point on those. Energies have no zero-point terms. The fastest of the searched reactions is taken for each member, by transition-state theory at 250 °C and 10 Pa, so its sort can change along the series. No rate can exceed the gas's collisions with a site. A star marks what is bound to the surface, and an amorphous face is one small patch, whose sites may not be typical. A product can fall back until its by-product leaves, or until a further step uses it up, which is assumed to take a second. An H atom that splits off an arriving molecule on a metal is assumed not to return. This method's transition states missed our check against measurements: r²SCAN+rVV10 put 18 of 19, mostly of small molecules on silicon and metals, lower against the gas than experiments do, and was off by 0.38 eV on average (76% of their mean size, or 3.7 decades in a rate at 250 °C), and rev-vdW-DF2 by 0.30 eV (59%). A second check judged r²SCAN+rVV10's mean errors by pass marks that we fixed beforehand. Its measurements are mostly of small molecules, and its desorptions mostly of weakly bound ones, near 200 K. The 55 free-energy barriers to desorption from metals were 22% off, mostly too high, which passes, but is no better than guessing one value for all (rev-vdW-DF2 was 30% off, mostly too low, and misses). Without Au and Ag r²SCAN+rVV10's error is 32%, which would miss. The 31 on bare oxides and graphite were 18% off, which passes (rev-vdW-DF2 was 29% off, and misses). The 20 prefactors of desorption were 1.5 decades off, mostly too high, which only just passes, but is no better than guessing one value for all. The 16 free-energy barriers to a first reaction on metals were 26% off, mostly too low, which misses (rev-vdW-DF2 was 26% off, mostly too low, and misses). The 14 free-energy barriers to a layer's decomposition on metals were 51% off, mostly too high, which misses, and is no better than guessing one value for all (rev-vdW-DF2 was 50% off, and misses). The worst was four times too high, in a perfect layer that left its fragments no free site, and 3 more layers gave no value. The 10 chances that a precursor reacts at a collision were 4.2 decades off, too high in 8, which misses, and is no better than guessing one value for all (rev-vdW-DF2 was 4.0 decades off, too high in 8, and misses). About half of those references are our estimates from the dose that saturates a face, whereas the calculation is for its best site. The 12 chances that H₂ or CH₄ reacts at a collision with a metal were 1.6 decades off, too high in 12, which passes (rev-vdW-DF2 was 1.0 decades off, too high in 10, and passes). The 43 full layers' densities were 27% off, which misses. On metals the outcome was right for 42 of 43 molecules that react on heating, and 18 of 27 that leave whole, which misses. Another 5 of its slowest cases hadn't ended. No rate was checked for a precursor of Mo, Ru or Hf, on a native oxide, or for any precursor on a layer. These are calculated steps on ideal slabs, and no forecast of whether or where a film grows, even where the methods agree. A rule that we built on such steps called 22 of 50 published cases of selective deposition rightly (44%), where always saying “no selectivity” gets 25."], "members": [{"member": "BuSH [butanethiol]", "note": "BuSH → SBu* + H*, by S–H scission, opening one of the face's Si–O bonds.", "r²SCAN+rVV10": -0.72, "rev-vdW-DF2": -0.69, "optB88-vdW": -0.87, "HSE06-D3(BJ)": -0.76, "ωB97M-V": -0.54}, {"member": "SiMe₃(NMe₂) [(dimethylamino)trimethylsilane]", "note": "SiMe₃(NMe₂) → SiMe₃* + NMe₂*, opening one of the face's Si–O bonds. Its top has no imaginary vibration among the atoms that were moved, so it's very flat, or needs more of the face to move.", "r²SCAN+rVV10": -0.97, "rev-vdW-DF2": -0.76, "optB88-vdW": -1.03, "HSE06-D3(BJ)": -0.98, "ωB97M-V": -1.04}, {"member": "aniline", "note": "aniline → NHPh* + H*, by N–H scission, opening one of the face's Si–O bonds. ", "r²SCAN+rVV10": -1.11, "rev-vdW-DF2": -1.04, "optB88-vdW": -1.22, "HSE06-D3(BJ)": -1.17, "ωB97M-V": -1.11}], "agreement": {"margin": 0.03, "all methods": {"on_each_member's_sign": {"agree": 3, "disagree": 0}, "on_each_pair's_order": {"agree": 3, "disagree": 0}}, "rev-vdW-DF2 against r²SCAN+rVV10": {"on_each_member's_sign": {"agree": 3, "disagree": 0}, "on_each_pair's_order": {"agree": 3, "disagree": 0}, "mean_difference": 0.103, "mean_absolute_difference_as_percent_of_the_mean_size": 11.1, "mean_absolute_difference_in_changes_between_members_as_percent_of_their_mean_size": 46.2}, "optB88-vdW against r²SCAN+rVV10": {"on_each_member's_sign": {"agree": 3, "disagree": 0}, "on_each_pair's_order": {"agree": 3, "disagree": 0}, "mean_difference": -0.107, "mean_absolute_difference_as_percent_of_the_mean_size": 11.4, "mean_absolute_difference_in_changes_between_members_as_percent_of_their_mean_size": 23.1}, "HSE06-D3(BJ) against r²SCAN+rVV10": {"on_each_member's_sign": {"agree": 3, "disagree": 0}, "on_each_pair's_order": {"agree": 3, "disagree": 0}, "mean_difference": -0.0367, "mean_absolute_difference_as_percent_of_the_mean_size": 3.9, "mean_absolute_difference_in_changes_between_members_as_percent_of_their_mean_size": 12.8}, "ωB97M-V against r²SCAN+rVV10": {"on_each_member's_sign": {"agree": 3, "disagree": 0}, "on_each_pair's_order": {"agree": 3, "disagree": 0}, "mean_difference": 0.0367, "mean_absolute_difference_as_percent_of_the_mean_size": 8.9, "mean_absolute_difference_in_changes_between_members_as_percent_of_their_mean_size": 64.1}}}, {"quantity": "the fastest reaction's barrier from the bound molecule, in eV", "methods_and_checks": ["Plane-wave PAW DFT on slabs in the DFT code. Learned potentials proposed the structures, r²SCAN+rVV10 converged them, and any other method is a single point on those. Energies have no zero-point terms. The fastest of the searched reactions is taken for each member, by transition-state theory at 250 °C and 10 Pa, so its sort can change along the series. No rate can exceed the gas's collisions with a site. A star marks what is bound to the surface, and an amorphous face is one small patch, whose sites may not be typical. A product can fall back until its by-product leaves, or until a further step uses it up, which is assumed to take a second. An H atom that splits off an arriving molecule on a metal is assumed not to return. This method's transition states missed our check against measurements: r²SCAN+rVV10 put 18 of 19, mostly of small molecules on silicon and metals, lower against the gas than experiments do, and was off by 0.38 eV on average (76% of their mean size, or 3.7 decades in a rate at 250 °C), and rev-vdW-DF2 by 0.30 eV (59%). A second check judged r²SCAN+rVV10's mean errors by pass marks that we fixed beforehand. Its measurements are mostly of small molecules, and its desorptions mostly of weakly bound ones, near 200 K. The 55 free-energy barriers to desorption from metals were 22% off, mostly too high, which passes, but is no better than guessing one value for all (rev-vdW-DF2 was 30% off, mostly too low, and misses). Without Au and Ag r²SCAN+rVV10's error is 32%, which would miss. The 31 on bare oxides and graphite were 18% off, which passes (rev-vdW-DF2 was 29% off, and misses). The 20 prefactors of desorption were 1.5 decades off, mostly too high, which only just passes, but is no better than guessing one value for all. The 16 free-energy barriers to a first reaction on metals were 26% off, mostly too low, which misses (rev-vdW-DF2 was 26% off, mostly too low, and misses). The 14 free-energy barriers to a layer's decomposition on metals were 51% off, mostly too high, which misses, and is no better than guessing one value for all (rev-vdW-DF2 was 50% off, and misses). The worst was four times too high, in a perfect layer that left its fragments no free site, and 3 more layers gave no value. The 10 chances that a precursor reacts at a collision were 4.2 decades off, too high in 8, which misses, and is no better than guessing one value for all (rev-vdW-DF2 was 4.0 decades off, too high in 8, and misses). About half of those references are our estimates from the dose that saturates a face, whereas the calculation is for its best site. The 12 chances that H₂ or CH₄ reacts at a collision with a metal were 1.6 decades off, too high in 12, which passes (rev-vdW-DF2 was 1.0 decades off, too high in 10, and passes). The 43 full layers' densities were 27% off, which misses. On metals the outcome was right for 42 of 43 molecules that react on heating, and 18 of 27 that leave whole, which misses. Another 5 of its slowest cases hadn't ended. No rate was checked for a precursor of Mo, Ru or Hf, on a native oxide, or for any precursor on a layer. These are calculated steps on ideal slabs, and no forecast of whether or where a film grows, even where the methods agree. A rule that we built on such steps called 22 of 50 published cases of selective deposition rightly (44%), where always saying “no selectivity” gets 25."], "members": [{"member": "BuSH [butanethiol]", "note": "BuSH → SBu* + H*, by S–H scission, opening one of the face's Si–O bonds.", "r²SCAN+rVV10": 0.49, "rev-vdW-DF2": 0.44, "optB88-vdW": 0.48, "HSE06-D3(BJ)": 0.51, "ωB97M-V": 0.63}, {"member": "SiMe₃(NMe₂) [(dimethylamino)trimethylsilane]", "note": "SiMe₃(NMe₂) → SiMe₃* + NMe₂*, opening one of the face's Si–O bonds. Its top has no imaginary vibration among the atoms that were moved, so it's very flat, or needs more of the face to move.", "r²SCAN+rVV10": 0.89, "rev-vdW-DF2": 0.95, "HSE06-D3(BJ)": 0.88, "ωB97M-V": 0.89}, {"member": "aniline", "note": "aniline → NHPh* + H*, by N–H scission, opening one of the face's Si–O bonds. ", "r²SCAN+rVV10": 0.67, "rev-vdW-DF2": 0.6, "optB88-vdW": 0.65, "HSE06-D3(BJ)": 0.68, "ωB97M-V": 0.75}]}, {"quantity": "the fastest reaction's effective free-energy barrier G at 250 °C and 10 Pa, in eV, such that its rate for a site is (kT/h) exp(−G/kT)", "methods_and_checks": ["Plane-wave PAW DFT on slabs in the DFT code. Learned potentials proposed the structures, r²SCAN+rVV10 converged them, and any other method is a single point on those. Energies have no zero-point terms. The fastest of the searched reactions is taken for each member, by transition-state theory at 250 °C and 10 Pa, so its sort can change along the series. No rate can exceed the gas's collisions with a site. A star marks what is bound to the surface, and an amorphous face is one small patch, whose sites may not be typical. A product can fall back until its by-product leaves, or until a further step uses it up, which is assumed to take a second. An H atom that splits off an arriving molecule on a metal is assumed not to return. This method's transition states missed our check against measurements: r²SCAN+rVV10 put 18 of 19, mostly of small molecules on silicon and metals, lower against the gas than experiments do, and was off by 0.38 eV on average (76% of their mean size, or 3.7 decades in a rate at 250 °C), and rev-vdW-DF2 by 0.30 eV (59%). A second check judged r²SCAN+rVV10's mean errors by pass marks that we fixed beforehand. Its measurements are mostly of small molecules, and its desorptions mostly of weakly bound ones, near 200 K. The 55 free-energy barriers to desorption from metals were 22% off, mostly too high, which passes, but is no better than guessing one value for all (rev-vdW-DF2 was 30% off, mostly too low, and misses). Without Au and Ag r²SCAN+rVV10's error is 32%, which would miss. The 31 on bare oxides and graphite were 18% off, which passes (rev-vdW-DF2 was 29% off, and misses). The 20 prefactors of desorption were 1.5 decades off, mostly too high, which only just passes, but is no better than guessing one value for all. The 16 free-energy barriers to a first reaction on metals were 26% off, mostly too low, which misses (rev-vdW-DF2 was 26% off, mostly too low, and misses). The 14 free-energy barriers to a layer's decomposition on metals were 51% off, mostly too high, which misses, and is no better than guessing one value for all (rev-vdW-DF2 was 50% off, and misses). The worst was four times too high, in a perfect layer that left its fragments no free site, and 3 more layers gave no value. The 10 chances that a precursor reacts at a collision were 4.2 decades off, too high in 8, which misses, and is no better than guessing one value for all (rev-vdW-DF2 was 4.0 decades off, too high in 8, and misses). About half of those references are our estimates from the dose that saturates a face, whereas the calculation is for its best site. The 12 chances that H₂ or CH₄ reacts at a collision with a metal were 1.6 decades off, too high in 12, which passes (rev-vdW-DF2 was 1.0 decades off, too high in 10, and passes). The 43 full layers' densities were 27% off, which misses. On metals the outcome was right for 42 of 43 molecules that react on heating, and 18 of 27 that leave whole, which misses. Another 5 of its slowest cases hadn't ended. No rate was checked for a precursor of Mo, Ru or Hf, on a native oxide, or for any precursor on a layer. These are calculated steps on ideal slabs, and no forecast of whether or where a film grows, even where the methods agree. A rule that we built on such steps called 22 of 50 published cases of selective deposition rightly (44%), where always saying “no selectivity” gets 25."], "members": [{"member": "BuSH [butanethiol]", "note": "BuSH → SBu* + H*, by S–H scission, opening one of the face's Si–O bonds. In r²SCAN+rVV10 that rate is 10^3.8 s⁻¹. By r²SCAN+rVV10 at 250 °C its product mostly falls back, so its rate rests on the assumed further step, and would be higher if that is quicker.", "r²SCAN+rVV10": 0.96, "rev-vdW-DF2": 1.11, "HSE06-D3(BJ)": 0.91, "ωB97M-V": 1.0}, {"member": "SiMe₃(NMe₂) [(dimethylamino)trimethylsilane]", "note": "SiMe₃(NMe₂) → SiMe₃* + NMe₂*, opening one of the face's Si–O bonds. Its top has no imaginary vibration among the atoms that were moved, so it's very flat, or needs more of the face to move. In r²SCAN+rVV10 that rate is 10^4.3 s⁻¹.", "r²SCAN+rVV10": 0.91, "optB88-vdW": 0.91, "HSE06-D3(BJ)": 0.9, "ωB97M-V": 0.91}, {"member": "aniline", "note": "aniline → NHPh* + H*, by N–H scission, opening one of the face's Si–O bonds. No value is given, since a reaction is crossed far faster than any lasts, so that the rate would rest on what happens next."}]}]}